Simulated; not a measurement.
{"reaction": "Mo(acac)3 + H2 → MoH(acac)2 + Hacac", "what": "Exchange of acac in tris(acetylacetonato)molybdenum with H2, in the gas", "ligands": {"acac": "acetylacetonato"}, "about": "Each species is calculated as one uncharged molecule in vacuum, in its lowest form found, whatever its form in a real solid, liquid or vapour. Molecules are chosen to fill series, and some have never been made.", "series": ["Exchange of acac in M(acac)3 with H2, in the gas", "Exchange of X in MoX3 with H2, in the gas"], "method": {"program": "The DFT code, in Gaussian basis sets, with all electrons and scalar relativity (X2C).", "structures": "Shapes, conformers and spins were searched with the learned potential OrbMol-v2. The lowest few of each spin were then relaxed in PBE0-D3(BJ), which also gave the harmonic vibrations. That used x2c-TZVPPall on C and H, and the energies' basis on other atoms.", "energies": "Single points on those structures, each with a search for lower electronic states, in x2c-TZVPPall (quadruple zeta from K on) with added diffuse functions, and with no counterpoise correction. Open shells are unrestricted, and so is a singlet where that lowers it. Each species has the spin that is lowest in ωB97M-V, which is the main method. ωB97M(2) is a double hybrid. Its second-order term can fail badly for a partly filled d shell, above all in the first row.", "thermal_terms": "An ideal gas at 1 bar, of rigid rotors with PBE0-D3(BJ)'s unscaled harmonic vibrations. The entropy of modes under about 100 cm⁻¹ is damped by Grimme's formula. Only one conformer counts, so entropies and free energies of floppy molecules are rough. All the methods share these terms, and the spin–orbit shift.", "charges_and_bond_orders": "Intrinsic charges and spin populations come from the DFT code's own form of intrinsic atomic orbitals, and bond orders are Wiberg–Mayer indices in similar orbitals.", "spin_orbit_coupling": "Its shift is that of self-consistent two-component PBE0, in a triple-zeta basis with spin–orbit core potentials on heavy atoms. A light degenerate radical has its first-order lowering instead, and a free F, Cl or Br atom has its hydride's shift plus that lowering (an atom's from the DFT code's built-in PBE atom)."}, "check_against_measurements": "This reaction counts as unchecked, as the check had too few cases like it. On 30 measured exchange enthalpies (nearly all the mean, per ligand, of replacing all of a centre's halides, methyls or hydrides with HF or water), ωB97M-V is off by a mean of 5 kJ/mol (11%), and passes the marks that were set beforehand.", "check_of_the_search": "Of 139 random reactions that were searched again, with 2.5 times the effort and other random starts, 0 of 263 species and 2 of 32 saddles came out over 4 kJ/mol lower. The largest fall in a barrier was 41 kJ/mol (13%). The reaction enthalpies moved by a mean of 0.1 kJ/mol (0.04%). That leaves out 1 whose repeat hadn't ended.", "products_less_reactants": {"enthalpy_at_298_K_kJ_per_mol": {"ωB97M-V": 188.3, "PBE0-D3(BJ)": 172.9, "r²SCAN-D4": 195.9, "ωB97M(2)": 199.7}, "agreement": "The 4 values agree on its sign. They span 27 kJ/mol, or 14% of ωB97M-V's.", "its_parts_kJ_per_mol": {"ωB97M-V electronic energy": 180.2, "spin–orbit shift": -0.1, "PBE0-D3(BJ) zero-point energy": 14.7, "heating to 298 K": -6.5}, "PBE0-D3(BJ)_entropy_at_298_K_J_per_mol_K": 97, "ωB97M-V_Gibbs_energy_at_1_bar_kJ_per_mol": {"298 K": 159, "500 K": 138, "700 K": 119}, "D3(BJ)_dispersion's_part_of_PBE0's_value_kJ_per_mol": 15.5}, "barrier": {"path": "One step, in the reactant's spin, in which one molecule of the co-reactant binds to the centre, and passes a hydrogen to the leaving ligand's donor atom. No other mechanism was searched, and one may be faster. Oxidative addition followed by reductive elimination, a common path on a centre with d electrons to spare, wasn't searched.", "search": "It's the lowest found in 32 tries with the learned potential OrbMol-v2, refined in PBE0-D3(BJ). Only the potential's own saddle, which lies close by, was followed downhill to both sides.", "check_against_measurements": "This kind of step is unchecked, as the check had no such case. A check on 9 measured activation energies (of β-hydride elimination from alkyls of B, Al and Ga, and of the decay of SiH4, Si2H6 and GeH4) missed its marks, as only 5 gave a saddle in PBE0. With ωB97M-V added for such saddles, 9 of the same cases give one, and ωB97M-V is off by a mean of 10 kJ/mol (6.3%), and most on Si2H6, whose saddle lies under its products. Its changes between like molecules are 83% off, and too few are clear for a verdict.", "notes": ["In enthalpy the saddle lies below the separate products, so parting those takes more than this barrier."], "from_the_separate_reactants_to_the_saddle_without_tunnelling": {"enthalpy_at_298_K_kJ_per_mol": {"ωB97M-V": 138.6, "PBE0-D3(BJ)": 124.6, "r²SCAN-D4": 130.3, "ωB97M(2)": 143.5}, "agreement": "The 4 values agree on its sign. They span 19 kJ/mol, or 14% of ωB97M-V's.", "its_parts_kJ_per_mol": {"ωB97M-V electronic energy": 136.0, "spin–orbit shift": 0.0, "PBE0-D3(BJ) zero-point energy": 9.2, "heating to 298 K": -6.6}, "PBE0-D3(BJ)_entropy_at_298_K_J_per_mol_K": -100, "ωB97M-V_Gibbs_energy_at_1_bar_kJ_per_mol": {"298 K": 169, "500 K": 190, "700 K": 213}, "D3(BJ)_dispersion's_part_of_PBE0's_value_kJ_per_mol": -9.5}, "saddle_in_PBE0-D3(BJ)": {"imaginary_wavenumber_cm⁻¹": 775, "breaking": [{"bond": "H–H", "length_Å": 0.962, "order": 0.46}, {"bond": "Mo–O", "length_Å": 3.329, "order": 0.05}], "forming": [{"bond": "O–H", "length_Å": 1.277, "order": 0.34}, {"bond": "Mo–H", "length_Å": 1.84, "order": 0.33}], "moving_hydrogen's_intrinsic_charge_e": 0.23, "centre's_intrinsic_charge_e": 1.35, "atoms_Å": "Mo 0.000 0.000 0.000; C 0.326 3.720 -2.241; C 0.485 2.263 -1.933; O 0.024 1.898 -0.811; C 1.109 1.427 -2.864; C 1.314 0.054 -2.710; C 1.998 -0.717 -3.795; O 0.965 -0.635 -1.702; H 0.739 3.988 -3.212; H -0.735 3.976 -2.213; H 0.818 4.305 -1.462; H 1.459 1.879 -3.780; H 2.275 -0.091 -4.640; H 1.337 -1.517 -4.137; H 2.891 -1.193 -3.386; C 1.466 -1.492 4.817; C 0.857 -0.695 3.698; O 1.692 -0.268 2.854; C -0.531 -0.485 3.732; C -1.345 0.195 2.828; C -2.774 0.457 3.206; O -1.014 0.631 1.686; H 1.872 -2.415 4.399; H 2.304 -0.937 5.241; H 0.752 -1.738 5.601; H -1.027 -0.847 4.621; H -2.981 1.522 3.089; H -3.006 0.149 4.223; H -3.425 -0.075 2.508; C -0.893 -3.950 1.584; C -1.083 -2.704 0.776; O -0.092 -1.913 0.770; C -2.292 -2.491 0.106; C -2.587 -1.396 -0.712; C -3.900 -1.351 -1.431; O -1.827 -0.404 -0.920; H 0.022 -4.451 1.262; H -1.734 -4.634 1.502; H -0.756 -3.666 2.630; H -3.046 -3.261 0.192; H -3.716 -1.298 -2.506; H -4.526 -2.215 -1.214; H -4.429 -0.437 -1.152; H 1.626 0.412 0.755; H 1.470 0.120 1.659"}}, "rates": {"method": "Transition-state theory for this one path, with no tunnelling or recrossing, for a free precursor molecule in 100 Pa of the co-reactant. It's capped where the step or its reverse would outrun the collisions of hard spheres 5 Å across. Oxidative addition followed by reductive elimination, a common path on a centre with d electrons to spare, wasn't searched. It's the forward rate alone, in the high-pressure limit, so a small molecule at a reactor's pressure can be far slower, and a surface far faster. The rates aren't checked against measurements, and an error of 10 kJ/mol changes one 8-fold at 300 °C. The methods share their entropies, whose error can be tenfold too, and isn't in the spread.", "200 °C": {"log10_of_the_rate_per_s": {"ωB97M-V": -10.7, "PBE0-D3(BJ)": -9.1, "r²SCAN-D4": -9.8, "ωB97M(2)": -11.2}, "spread_across_methods_in_powers_of_ten": 2.1, "in_ωB97M-V": {"set_by": "the saddle", "ΔH_kJ_per_mol": 136, "log10_of_the_prefactor_of_exp(−ΔH/RT)_per_s": 4.3}}, "300 °C": {"log10_of_the_rate_per_s": {"ωB97M-V": -8.0, "PBE0-D3(BJ)": -6.8, "r²SCAN-D4": -7.3, "ωB97M(2)": -8.5}, "spread_across_methods_in_powers_of_ten": 1.7, "in_ωB97M-V": {"set_by": "the saddle", "ΔH_kJ_per_mol": 135, "log10_of_the_prefactor_of_exp(−ΔH/RT)_per_s": 4.3}}, "400 °C": {"log10_of_the_rate_per_s": {"ωB97M-V": -6.2, "PBE0-D3(BJ)": -5.1, "r²SCAN-D4": -5.5, "ωB97M(2)": -6.6}, "spread_across_methods_in_powers_of_ten": 1.5, "in_ωB97M-V": {"set_by": "the saddle", "ΔH_kJ_per_mol": 134, "log10_of_the_prefactor_of_exp(−ΔH/RT)_per_s": 4.2}}}, "species": [{"species": "Mo(acac)3", "name": "tris(acetylacetonato)molybdenum", "formula": "C15H21MoO6", "spin": "quartet", "⟨S²⟩_in_ωB97M-V": 3.759, "spins_tried": ["doublet", "quartet"], "electronic_energies_of_other_low_spins_over_this_one_kJ_per_mol": {"broken-symmetry doublet (a mixture of spins, with ⟨S²⟩ = 1.67 in ωB97M-V)": {"ωB97M-V": 63.3, "PBE0-D3(BJ)": 57.9, "r²SCAN-D4": 50.7, "ωB97M(2)": 60.3}}, "starts_relaxed": {"by the learned potential": 38, "by DFT, until clearly higher": 2}, "in_PBE0-D3(BJ)": {"bonds_to_the_centre": [{"ligand": "acac", "count": 3, "binds": "by 2 of its 2 possible donor atoms", "distances_Å": {"Mo–O": [2.068, 2.068]}, "sum_of_those_bonds'_orders": 0.9, "ligand's_intrinsic_charge_e": -0.48}], "angles_degrees": {"O–Mo–O": [88, 89, 90, 91, 92, 178, 179]}, "centre's_charge_e": {"intrinsic": 1.44, "Bader": 2.11}, "centre's_intrinsic_spin_population": 2.67, "dipole_moment_D": 0.03, "highest_filled_level_eV": -4.91, "orbital_gap_eV": 3.21, "zero_point_energy_kJ_per_mol": 890.7, "entropy_at_298_K_J_per_mol_K": 716, "strongest_harmonic_infrared_bands_[cm⁻¹,km/mol]": [[1446, 515], [1473, 208], [1501, 255], [1573, 1087], [1623, 1403]], "atoms_Å": "Mo 0.000 0.000 0.000; C 1.101 3.856 -1.705; C 1.075 2.369 -1.524; O 0.347 1.957 -0.572; C 1.825 1.562 -2.385; C 1.889 0.166 -2.345; C 2.753 -0.558 -3.331; O 1.268 -0.579 -1.528; H 1.759 4.167 -2.513; H 0.087 4.206 -1.909; H 1.421 4.326 -0.773; H 2.405 2.060 -3.147; H 3.245 0.116 -4.028; H 2.143 -1.275 -3.884; H 3.508 -1.131 -2.788; C 2.849 0.401 3.272; C 1.532 0.440 2.559; O 1.576 0.120 1.333; C 0.382 0.809 3.264; C -0.910 0.881 2.736; C -2.041 1.312 3.618; O -1.236 0.612 1.541; H 3.252 -0.612 3.218; H 3.555 1.055 2.757; H 2.768 0.703 4.314; H 0.503 1.063 4.307; H -2.493 2.215 3.201; H -1.722 1.507 4.640; H -2.812 0.539 3.617; C -1.250 -4.123 0.649; C -1.262 -2.737 0.082; O -0.357 -1.968 0.525; C -2.231 -2.393 -0.865; C -2.357 -1.148 -1.489; C -3.460 -0.931 -2.479; O -1.606 -0.145 -1.294; H -0.294 -4.595 0.412; H -2.060 -4.739 0.265; H -1.318 -4.067 1.737; H -2.944 -3.156 -1.140; H -3.031 -0.609 -3.429; H -4.062 -1.824 -2.636; H -4.101 -0.121 -2.125"}}, {"species": "H2", "name": "hydrogen", "formula": "H2", "smiles": "[H][H]", "spin": "singlet"}, {"species": "MoH(acac)2", "name": "bis(acetylacetonato)hydridomolybdenum", "formula": "C10H15MoO4", "spin": "quartet", "⟨S²⟩_in_ωB97M-V": 3.765, "spins_tried": ["doublet", "quartet"], "electronic_energies_of_other_low_spins_over_this_one_kJ_per_mol": {"broken-symmetry doublet (a mixture of spins, with ⟨S²⟩ = 1.21 in ωB97M-V)": {"ωB97M-V": 51.6, "PBE0-D3(BJ)": 38.1, "r²SCAN-D4": 24.5, "ωB97M(2)": 39.4}}, "starts_relaxed": {"by the learned potential": 66, "by DFT, until clearly higher": 2}, "in_PBE0-D3(BJ)": {"bonds_to_the_centre": [{"ligand": "H", "count": 1, "distances_Å": {"Mo–H": 1.68}, "bond_order": 0.92, "relaxed_force_constant_N_per_m": 213, "ligand's_intrinsic_charge_e": -0.17}, {"ligand": "acac", "count": 2, "binds": "by 2 of its 2 possible donor atoms", "distances_Å": {"Mo–O": [2.066, 2.067]}, "sum_of_those_bonds'_orders": 0.91, "ligand's_intrinsic_charge_e": -0.48}], "angles_degrees": {"H–Mo–O": [94], "O–Mo–O": [86, 93, 171]}, "centre's_charge_e": {"intrinsic": 1.13, "Bader": 1.75}, "centre's_intrinsic_spin_population": 2.86, "dipole_moment_D": 1.7, "highest_filled_level_eV": -5.03, "orbital_gap_eV": 3.1, "zero_point_energy_kJ_per_mol": 608.8, "entropy_at_298_K_J_per_mol_K": 576, "strongest_harmonic_infrared_bands_[cm⁻¹,km/mol]": [[1436, 450], [1472, 170], [1574, 806], [1612, 949], [1908, 136]], "atoms_Å": "Mo 0.000 0.000 0.000; H -1.367 -0.282 -0.935; C 2.670 -1.556 -3.079; C 1.888 -0.542 -2.304; O 1.279 -0.992 -1.284; C 1.879 0.791 -2.725; C 1.233 1.839 -2.065; C 1.350 3.232 -2.600; O 0.532 1.721 -1.012; H 1.989 -2.334 -3.432; H 3.389 -2.039 -2.416; H 3.193 -1.121 -3.928; H 2.441 1.035 -3.615; H 1.983 3.288 -3.483; H 0.352 3.603 -2.844; H 1.751 3.883 -1.821; C -2.348 1.624 3.299; C -1.623 0.597 2.486; O -1.020 1.046 1.462; C -1.644 -0.741 2.887; C -0.969 -1.784 2.247; C -1.034 -3.166 2.818; O -0.274 -1.667 1.190; H -1.646 2.401 3.606; H -3.102 2.105 2.671; H -2.828 1.198 4.178; H -2.201 -0.984 3.780; H -1.622 -3.213 3.732; H -0.020 -3.520 3.017; H -1.466 -3.838 2.073"}}, {"species": "Hacac", "name": "acetylacetone (enol)", "formula": "C5H8O2", "smiles": "CC(=O)/C=C(/C)O", "spin": "singlet"}], "run_times": ["search over shapes, conformers and spins, with the learned potential OrbMol-v2, 4 runs (2 to 43 atoms): 10 to 665 s each on 4 vCPUs (AMD EPYC).", "PBE0-D3(BJ) relaxations and vibrations, in the DFT code (43 atoms): 1,799 s on 32 vCPUs (AMD EPYC).", "single points in four functionals, with PBE0's charges and bond orders, in the DFT code, 3 runs (43 to 45 atoms): 235 to 494 s each on 32 vCPUs (AMD EPYC).", "PBE0-D3(BJ) relaxations and vibrations, in the DFT code, 2 runs (2 to 15 atoms): 3 to 47 s each on 4 vCPUs (AMD EPYC).", "single points in four functionals, with PBE0's charges and bond orders, in the DFT code, 2 runs (2 to 15 atoms): 10 to 66 s each on 4 vCPUs (AMD EPYC).", "PBE0-D3(BJ) relaxations and vibrations, in the DFT code (30 atoms): 1,192 s on 16 vCPUs (AMD EPYC).", "single points in four functionals, with PBE0's charges and bond orders, in the DFT code, 2 runs (30 atoms): 376 to 494 s each on 16 vCPUs (AMD EPYC).", "PBE0 single points without and with spin–orbit coupling, in the DFT code, 3 runs (30 to 45 atoms): 129 to 499 s each on 16 vCPUs (AMD EPYC).", "PBE0 single points without and with spin–orbit coupling, in the DFT code, 2 runs (2 to 15 atoms): 3 to 7 s each on 4 vCPUs (AMD EPYC).", "search for the saddle point, with the learned potential OrbMol-v2 (45 atoms): 1,477 s on 4 vCPUs (AMD EPYC).", "PBE0-D3(BJ) saddle search and vibrations, in the DFT code (45 atoms): 668 s on 32 vCPUs (AMD EPYC)."]}